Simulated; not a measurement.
{"formula": "Sr5SnTe6", "space_group": "C2/m", "property": "effective masses", "method": {"name": "r²SCAN+rVV10 without spin–orbit coupling or phonons, as the bare bands' conductivity masses, averaged over each edge's carriers at 300 K", "program": "The DFT code and BoltzTraP2 26.3.1", "known_error": "In our tests against HSE06 with spin–orbit coupling, r²SCAN's mean masses were 8% off for the electrons of 12 semiconductors and 13% off for the holes of nine, which were mostly too light."}, "notes": ["A carrier's mass is the harmonic mean over directions.", "The distance to the next band is the least at one k-point, among the states within 0.1 eV of the edge.", "Spin–orbit coupling on its heavy atoms can change the masses markedly.", "Coordinates of k are in the reciprocal axes of the conventional cell.", "The remaining notes are on the crystal's structure and ground state.", "The gap in r²SCAN+rVV10 is typically 20 to 30% too narrow, by our tests."], "values": {"electron_mass_mₑ": 0.38, "electron_density_of_states_mass_mₑ": 0.95, "effective_density_of_conduction_states_at_300_K_per_cm3": 2.3e+19, "conduction_bottom_at": "zone-boundary point k = (0.5, 0.5, −0.5)", "distance_to_the_next_conduction_band_eV": 0.4, "hole_mass_mₑ": 2.4, "hole_masses_by_direction_mₑ": {"at 11° from [101]": 1.6, "along b": 2.6, "at 11° from [10−1]": 4.1}, "hole_density_of_states_mass_mₑ": 3.8, "effective_density_of_valence_states_at_300_K_per_cm3": 1.9e+20, "valence_top_at": "near k = (0.25, 0, 0.25)", "distance_to_the_next_valence_band_eV": 0.21}, "structure": {"cell": {"a": 8.113, "b": 14.05, "c": 8.114, "beta": 109.47}, "sites": [["Sr", "2a", 0, 0, 0], ["Sr", "4g", 0, 0.333, 0], ["Sr", "4h", 0, 0.1665, 0.5], ["Sn", "2d", 0, 0.5, 0.5], ["Te", "4i", 0.2551, 0, 0.7461], ["Te", "8j", 0.2456, 0.3364, 0.7462]], "relaxed_in": "r²SCAN+rVV10", "starting_structure": "a calculated one from the Alexandria database"}, "ground_state": {"method": "r²SCAN+rVV10", "program": "dft", "energy_above_hull_meV_per_atom": 24, "magnetic_order": "none"}, "run_times": {"this_property": ["r²SCAN+rVV10 single point with band energies, 6 runs (12 atoms, 3×3×3 k-mesh): from 13 s (bands at 39 k-points) to 36 s (bands at 320 k-points) on 16 vCPUs (AMD EPYC), summing to 2.2 min.", "r²SCAN+rVV10 single point with band energies (12 atoms, 3×3×3 k-mesh, bands at 1 k-point): 9 s on 4 vCPUs (AMD EPYC).", "BoltzTraP2, band interpolation and Boltzmann transport (12 atoms, 6 bands, 778 irreducible k-points): 24 s on 4 vCPUs (Intel Xeon).", "Together these used 38 vCPU-minutes."]}}